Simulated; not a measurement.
{"formula": "CsLiHgS2", "space_group": "Cmme", "property": "point defect", "of": {"defect": "Hg on Li's site"}, "method": {"name": "r²SCAN+rVV10 supercell at one k-point, searched from several starting structures in PBEsol, corrected for its size, and set against HSE06's band edges", "program": "VASP 6.6.1, with our DFT code for the band edges and the permittivity, and pydefect 0.10.1 for the correction"}, "notes": ["Charges from +1 to −3 were calculated, in a supercell of 50 atoms whose images lie 9.9 Å apart. There, at one mean-value k-point, away from Γ, VASP relaxed 18 defect structures with PBEsol, and then, with r²SCAN+rVV10, the best at each charge that the defect held. A relaxation stops, often at its first step in the second functional, once it is predicted to gain under 4 meV more in the first or 8 meV in the second, and that gain is counted. One that runs out of steps may have up to 50 meV left. The size correction (after Kumagai and Oba) uses a static permittivity of 7.2 to 9.1 by axis.", "Only the nearest neighbours are listed, so longer bonds may be left out.", "The remaining notes are on the crystal's structure and ground state.", "The gap in r²SCAN+rVV10 is typically 20 to 30% too narrow, by our tests.", "With spin–orbit coupling a gap in r²SCAN+rVV10 is usually too narrow, so it needn't be nearer the real one than the gap without."], "caution": "Some of these results are doubtful; see the notes after them.", "values": {"stable_charges": null, "transition_levels": null, "formation_energy_with_fermi_level_at_valence_band_top_eV": null, "formation_energy_with_fermi_level_in_mid_gap_eV": null}, "structure": {"cell": {"a": 6.146, "b": 14.265, "c": 6.137}, "sites": [["Cs", "4g", 0, 0.25, 0.26], ["Li", "4a", 0.25, 0, 0], ["Hg", "4d", 0, 0, 0.5], ["S", "8m", 0, 0.1057, 0.7886]], "relaxed_in": "r²SCAN+rVV10", "starting_structure": "a guess, made by putting other elements into another crystal's structure, and relaxing or resizing it with learned potentials"}, "ground_state": {"method": "r²SCAN+rVV10", "program": "our DFT code", "energy_above_hull_meV_per_atom": 0, "magnetic_order": "none"}, "notes_on_the_results": {"notes": ["The band edges are HSE06's, by our DFT code, 3.5 eV apart. Aligned by the mean electrostatic potential, HSE06's valence-band top lies 0.43 eV below r²SCAN+rVV10's, and its conduction-band bottom 0.18 eV above r²SCAN+rVV10's, whose gap is 2.88 eV with the supercell's settings. These values leave out spin–orbit coupling, which narrows the ground state's gap by 0.20 eV. Unless it is said below, a deep level stays put while those edges move, so its depth changes by that edge's shift.", "The defect's levels aren't settled, since at a charge of −3 the whole cell rearranged. Started from the same rearrangement, the perfect supercell gains nothing that matters in PBEsol, so the rearrangement is the defect's own, and reaches too far for this cell.", "The study goes on without counting those runs of the defect, so none of the numbers below is settled. As the Fermi level rises through the gap, the defect's charge goes from +1 to −1, then −2, then −3. (+1/−1) lies 2.43 eV above the valence-band top and 1.06 eV below the conduction-band bottom. It takes more than one electron at once (negative U), and there the charge 0 lies 0.14 eV higher. (−1/−2) lies 3.27 eV above the valence-band top and 0.22 eV below the conduction-band bottom. (−2/−3) lies 3.35 eV above the valence-band top and 0.14 eV below the conduction-band bottom. A missing state could only deepen the donor level.", "At a charge of +1, it has 4 S at 2.61 Å and 2 Li at 3.16 Å, where Li had 4 S at 2.51 Å and 2 Li at 3.07 Å. At a charge of −1, it has 4 S at 3.00 to 3.24 Å, 2 Li at 3.03 to 3.19 Å and 2 Hg at 3.04 to 3.17 Å, where Li had 4 S at 2.51 Å and 2 Li at 3.07 Å, and lies 0.4 Å off the site, and 2 S atoms have moved 0.8 to 0.9 Å away from the defect's site. At a charge of −2, with one unpaired electron and 64% of the atoms' spin on two Hg and two S, it has 4 Hg at 2.96 to 3.64 Å, 4 S at 3.14 to 3.46 Å, 2 Li at 3.15 to 3.27 Å and 2 Cs at 3.79 to 3.82 Å, where Li had 4 S at 2.51 Å, 2 Li at 3.07 Å and 3 Hg at 3.43 Å, and lies 0.4 Å off the site, and 3 S atoms have moved 0.8 to 1.0 Å away from the defect's site. At a charge of −3, it has 2 S at 2.40 to 2.82 Å and 1 Hg at 2.62 Å, where Li had 4 S at 2.51 Å (of which 2 S are now 3.08 to 3.24 Å away), and lies 0.6 Å off the site, and 2 S atoms have moved 0.8 to 1.0 Å away from the defect's site.", "Formation energy, not settled: 0.49 eV with the Fermi level in mid-gap (−1.25 eV at the valence-band top and −0.24 eV at the conduction-band bottom), under the conditions of growth that favour the defect most, with chemical potentials, counted from the elements at 0 K, of 0.00 eV for Hg and −1.98 eV for Li, in equilibrium with elemental Hg and solid Cs₂Hg₃S₄ from the Materials Project. Under the conditions that favour it least, it costs 0.46 eV more. Where the energy is below zero, the defect would form until it had moved the Fermi level.", "At a charge of −1 the defect can capture a hole from the valence-band top, which frees 2.30 eV. Its luminescence isn't settled, since its levels aren't, so these numbers are only for information. The atoms then move, by 6.6 amu^½ Å in mass-weighted distance, and give 0.75 eV to phonons, so the emission peaks at 1.54 eV. Of that relaxation, 0.18 eV is the correction for the cell's size, mostly for the ions' polarisation beyond it. The motion and its forces are only those within the cell. By the forces that set off that motion, the phonons' mean energy is 21 meV, and so the Huang–Rhys factor is 37. That makes the band 0.29 eV wide at half its height in the cold, and 0.48 eV at 300 K. The two states' parabolas cross 0.79 eV up, which is the classical barrier to capture without light. Any error in HSE06's gap passes into these energies. This capture is at the level (0/−1), 2.30 eV above the valence-band top and 1.19 eV below the conduction-band bottom. That isn't among the levels above, since the state at a charge of 0 misses being stable by 0.14 eV where it comes nearest. In that state, with one unpaired electron and 75% of the atoms' spin on one Hg and two S, it has 4 S at 2.76 to 2.91 Å, 2 Li at 3.09 to 3.17 Å and 2 Hg at 3.17 to 3.27 Å, where Li had 4 S at 2.51 Å, 2 Li at 3.07 Å and 1 Hg at 3.43 Å, and lies 0.3 Å off the site.", "At a charge of −3 at least one starting structure didn't settle, or rearranged the whole cell, and is left out. That near the conduction-band bottom, and at so high a charge, (−1/−2) and (−2/−3) may not lie in the gap at all, given the error of the correction for the cell's size.", "These further numbers aren't settled. Another state at a charge of −3 isn't counted, since the whole cell rearranged. If it is counted, then by r²SCAN+rVV10's own states, at +1, 0, −1, −2 and −3, (−1/−3) lies 0.52 eV below the conduction-band bottom.", "The remaining notes are on the crystal's structure and ground state.", "Learned potentials relaxed some other structures of this formula and put them higher, and DFT didn't calculate them, so one may still be lower."], "on_the_method": {"known_error": "This sort of defect wasn't checked systematically, but donors' levels deeper than 0.1 eV were 0.4 eV from measured ones on average, and anion vacancies' 0.6 eV; formation energies were 0.5 eV off for Schottky and Frenkel pairs, nearly all in halides, and a like calculation of neutral oxygen vacancies was 0.8 eV off."}}, "run_times": {"this_property": ["Our DFT code, r²SCAN single point, 2 runs (10 atoms): 8 s (36 k-points) and 15 s (144 k-points) on 4 vCPUs (Intel Xeon).", "Our DFT code, r²SCAN single point with band energies, 4 runs (10 atoms): from 5 s (90 k-points, bands at 4 k-points) to 22 s (36 k-points, bands at 64 k-points) on 4 vCPUs, summing to 54 s.", "Our DFT code, HSE06 single point with band energies (10 atoms, 36 k-points, bands at 4 k-points): 46 s on 16 vCPUs (AMD EPYC).", "Our DFT code, r²SCAN DFPT Γ-point phonons, permittivity and Born charges with their ground state (10 atoms, 36 k-points, further k-points of its own for the field's response): 15 s on 16 vCPUs (AMD EPYC).", "pydefect, finite-size charge corrections, 21 runs: 2 s each on 4 vCPUs (AMD EPYC), summing to 42 s.", "Its runs, timed or not, include those on the perfect crystal, and any on an element, but not those behind its hull of competing phases."]}}